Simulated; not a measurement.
{"formula": "CsLaI4", "space_group": "Cmc2_1", "property": "Bader charges", "method": {"name": "r²SCAN+rVV10, with Bader's analysis of the density", "program": "our DFT code", "known_error": "In our tests on over 100 crystals, our DFT code's and VASP's mean charges of an element differed by 0.01 e in the median, and by about 0.3 e at most, in perchlorates, where our DFT code's match a calculation with all the electrons."}, "notes": ["A Bader charge is not an oxidation state: in a salt it's usually smaller, and in an alloy it also counts how the atoms share the space.", "Our own script averages the atoms' charges, and gives any maximum of the density on a bond between two like atoms of a non-metal or metalloid to those atoms.", "The values leave out spin–orbit coupling.", "The remaining notes are on the crystal's structure and ground state.", "The gap of a halide in r²SCAN+rVV10 is typically 25 to 35% too narrow, by our tests.", "With spin–orbit coupling a gap in r²SCAN+rVV10 is usually too narrow, so it needn't be nearer the real one than the gap without."], "structure": {"cell": {"a": 6.375, "b": 22.129, "c": 8.561}, "sites": [["Cs", "4a", 0, 0.1507, 0], ["La", "4a", 0, 0.4015, 0.0602], ["I", "4a", 0, 0.0844, 0.562], ["I", "4a", 0, 0.2894, 0.2715], ["I", "4a", 0, 0.3304, 0.7568], ["I", "4a", 0, 0.4672, 0.4009]], "relaxed_in": "r²SCAN+rVV10", "starting_structure": "a calculated one from the Alexandria database"}, "values": {"mean_charges_e": {"Cs": 0.85, "La": 1.88, "I": -0.68}, "mean_basin_volumes_Å3": {"Cs": 41.6, "La": 23.2, "I": 55.6}}, "ground_state": {"method": "r²SCAN+rVV10", "program": "our DFT code", "energy_above_hull_meV_per_atom": 70, "magnetic_order": "none"}, "notes_on_the_results": {"notes": ["The basins leave out 5% of the cell, where the density is under 0.001 electrons per bohr³."]}, "run_times": {"this_property": ["Our DFT code, r²SCAN+rVV10 single point with Bader charges (12 atoms, 72 k-points): 99 s on 4 vCPUs (Intel Xeon)."]}}